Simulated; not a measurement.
{"formula": "ZrVSi2O7", "space_group": "C2", "property": "effective masses", "method": {"name": "r²SCAN+U without spin–orbit coupling or phonons, as the bare bands' conductivity masses, averaged over each edge's carriers at 300 K", "program": "The DFT code and BoltzTraP2 26.3.1"}, "notes": ["A carrier's mass is the harmonic mean over directions.", "The distance to the next band is the least at one k-point, among the states within 0.1 eV of the edge.", "The moments are held in their order, which a real crystal may have lost at 300 K. Another order, even of nearly the same energy, can halve or double a heavy mass.", "Values are capped at 50 mₑ. A heavier mass is only rough, and the interpolation's noise can make it far too light.", "These masses can depend strongly on the U, and with the same U two codes differed by a quarter in one of our tests. Real carriers in such a crystal may hop as small polarons, which are left out.", "The remaining notes are on the crystal's structure and ground state.", "In our tests on oxides, the gap in r²SCAN with a U missed measured ones by 0.5 eV on average, and was about as often too wide as too narrow.", "r²SCAN+U can choose the wrong magnetic order, or give one to a crystal that really has none."], "caution": "Some of these results are doubtful; see the notes after them.", "values": {"electron_mass_mₑ": 3.5, "electron_masses_by_direction_mₑ": {"at 12° from c": 2.3, "at 12° from the normal to the bc plane": 3.9, "along b": 6.0}, "electron_density_of_states_mass_mₑ": 2.8, "effective_density_of_conduction_states_at_300_K_per_cm3": 1.2e+20, "distance_to_the_next_conduction_band_of_its_spin_eV": 0.2, "hole_mass_mₑ": "over 50", "hole_masses_by_direction_mₑ": {"at 17° from [101]": "over 50", "along b": "over 50", "at 2° from [10−1]": "over 50"}, "hole_density_of_states_mass_mₑ": 29, "effective_density_of_valence_states_at_300_K_per_cm3": 4e+21, "distance_to_the_next_valence_band_of_its_spin_eV": 0.0}, "structure": {"cell": {"a": 6.561, "b": 8.528, "c": 4.719, "beta": 102.06}, "sites": [["Zr", "2a", 0, 0, 0], ["V", "2a", 0, 0.3752, 0], ["Si", "4c", 0.222, 0.6867, 0.4086], ["O", "2b", 0, 0.6827, 0.5], ["O", "4c", 0.112, 0.1853, 0.2823], ["O", "4c", 0.227, 0.8448, 0.2134], ["O", "4c", 0.2462, 0.5317, 0.2172]], "relaxed_in": "r²SCAN+U (U = 1 eV on V)", "starting_structure": "a calculated one from the Open Quantum Materials Database"}, "ground_state": {"method": "r²SCAN+U", "program": "dft", "energy_above_hull_meV_per_atom": 53, "magnetic_order": "antiferromagnetic"}, "notes_on_the_results": {"notes": ["Holes: 64 mₑ at 17° from [101], 69 along b and 160 at 2° from [10−1], with a harmonic mean of 83. Their density-of-states mass, with all bands and valleys, is 29.2 mₑ. At the edge's own wavevector, the next band of its spin lies 0.04 eV lower. Among the states within 0.1 eV of the edge, that vertical distance falls to zero.", "The magnetic cell is twice as large as the crystal's primitive cell. That folds the bands, so the next band can be the same one, brought from another wavevector."], "on_the_method": {"known_error": "We have no test on magnets or on bands as narrow as its electrons' and holes', whose masses depend strongly on the functional and the U, and whose real carriers often hop as small polarons."}}, "run_times": {"this_property": ["r²SCAN+U single point with band energies, 5 runs (22 atoms, 180 k-points, spin-polarised): from 26 s (bands at 1 k-point) to 98 s (bands at 320 k-points) on 16 vCPUs (AMD EPYC), summing to 5.5 min.", "BoltzTraP2, band interpolation and Boltzmann transport (22 atoms, 14 bands, 273 irreducible k-points): 7 s on 4 vCPUs (AMD EPYC).", "Together these used 88 vCPU-minutes."]}}